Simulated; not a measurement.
{"formula": "K4MgF6", "space_group": "R-3c", "property": "effective masses", "method": {"name": "r²SCAN without spin–orbit coupling or phonons, as the bare bands' conductivity masses, averaged over each edge's carriers at 300 K", "program": "The DFT code and BoltzTraP2 26.3.1", "known_error": "We have no test on bands as narrow as its holes', whose masses depend strongly on the functional, and whose real carriers often hop as small polarons, while in our tests the electrons' masses of 12 semiconductors were 8% off HSE06's."}, "notes": ["A carrier's mass is the harmonic mean over directions.", "The distance to the next band is the least at one k-point, among the states within 0.1 eV of the edge.", "A density-of-states mass gives the effective density of states at 300 K, and can lie under the conductivity mass where a band isn't parabolic.", "Values are capped at 50 mₑ. A heavier mass is only rough, and the interpolation's noise can make it far too light.", "Coordinates of k are in the reciprocal axes of the conventional cell.", "The remaining notes are on the crystal's structure and ground state.", "The gap of a halide in r²SCAN is typically 25 to 35% too narrow, by our tests."], "caution": "Some of these results are doubtful; see the notes after them.", "values": {"electron_mass_mₑ": 0.6, "electron_masses_by_direction_mₑ": {"in the ab plane": 0.6, "along c": 0.61}, "electron_density_of_states_mass_mₑ": 0.6, "effective_density_of_conduction_states_at_300_K_per_cm3": 1.2e+19, "conduction_bottom_at": "Γ", "distance_to_the_next_conduction_band_eV": 1.58, "hole_mass_mₑ": 44, "hole_masses_by_direction_mₑ": {"in the ab plane": 37, "along c": "over 50"}, "hole_density_of_states_mass_mₑ": 38, "effective_density_of_valence_states_at_300_K_per_cm3": 5.9e+21, "valence_top_at": "zone-boundary point k = (0, 0.5, 1)", "distance_to_the_next_valence_band_eV": 0.0}, "structure": {"cell": {"a": 9.972, "c": 12.529}, "sites": [["K", "6a", 0, 0, 0.25], ["K", "18e", 0.3629, 0, 0.25], ["Mg", "6b", 0, 0, 0], ["F", "36f", 0.0224, 0.1745, 0.4069]], "relaxed_in": "r²SCAN", "starting_structure": "a calculated one from the Alexandria database"}, "ground_state": {"method": "r²SCAN", "program": "dft", "energy_above_hull_meV_per_atom": 27, "magnetic_order": "none"}, "notes_on_the_results": {"notes": ["The valence band comes within 0.02 eV of its top at Γ too.", "Holes, whose edge lies at the zone-boundary point k = (0, 0.5, 1): 36.9 mₑ in the ab plane and 74 along c, with a harmonic mean of 44.3. Their band comes within 0.02 eV of that edge at Γ, where the gap counts as direct. Their density-of-states mass, with all bands and valleys, is 38.2 mₑ. At the edge's own wavevector, the next band lies 0.02 eV lower. Among the states within 0.1 eV of the edge, that vertical distance falls to zero.", "A check of the slopes at some points suggests that the interpolation makes the holes about 8% too heavy."]}, "run_times": {"this_property": ["r²SCAN single point with band energies, 5 runs (22 atoms, 32 k-points): from 7 s (bands at 26 k-points) to 22 s (bands at 320 k-points) on 16 vCPUs, summing to 80 s.", "BoltzTraP2, band interpolation and Boltzmann transport (22 atoms, 17 bands, 184 irreducible k-points): 7 s on 4 vCPUs (Intel Xeon).", "Together these used 22 vCPU-minutes."]}}